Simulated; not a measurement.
{"formula": "Hf2ZrRu5B2", "space_group": "P4/mbm", "property": "Mössbauer parameters", "of": {"nucleus": "99Ru"}, "method": {"name": "r²SCAN", "program": "dft", "known_error": "In our tests its isomer shifts missed 11 measured ones by 0.06 mm/s on average, of a range of 1.9."}, "notes": ["The parameters are for atoms at rest. Velocities are for the γ ray of 89.4 keV. The coupling is eQVzz, for the excited level's tabulated quadrupole moment Q of +231 mb (Stone, IAEA, INDC(NDS)-0833, 2021). A site's number counts its element's sites in the structure's order.", "The isomer shift is against Ru metal, from the density at the nucleus by a straight line that is fitted to the measured shifts of 11 sites. Four of those are complex ions, which we calculated in salts of our own choice. We haven't compared this nucleus's calculated couplings with measured ones.", "Spin–orbit coupling is left out, which can move the gradients at and beside Hf. In our tests it moved some heavy elements' by next to nothing, and Bi's in Bi₂Se₃ by over half.", "Where the asymmetry is near 1, the signs and Vzz's axis say little."], "caution": "Some of these results are doubtful; see the notes after them.", "structure": {"cell": {"a": 9.465, "c": 3.116}, "sites": [["Hf", "4g", 0.1752, 0.6752, 0], ["Zr", "2a", 0, 0, 0], ["Ru", "2c", 0, 0.5, 0.5], ["Ru", "8j", 0.0726, 0.2209, 0.5], ["B", "4g", 0.3784, 0.8784, 0]], "relaxed_in": "r²SCAN", "starting_structure": "a calculated one from the Alexandria database"}, "values": {"sites": {"Ru1": {"isomer_shift_mm_per_s": -0.14, "quadrupole_coupling_mm_per_s": -0.65, "Vzz_1e21_V_per_m2": -8.43, "asymmetry": 0.4, "Vzz_axis": "at right angles to c"}, "Ru2": {"isomer_shift_mm_per_s": -0.18, "quadrupole_coupling_mm_per_s": 0.16, "Vzz_1e21_V_per_m2": 2.05, "asymmetry": 0.99}}, "mean_isomer_shift_mm_per_s": -0.17}, "ground_state": {"method": "r²SCAN", "program": "dft", "energy_above_hull_meV_per_atom": 24, "magnetic_order": "none"}, "notes_on_the_results": {"notes": ["At Ru2, a coarser mesh of k-points changes the quadrupole coupling by 0.02 mm/s.", "At Ru2 the asymmetry is so near 1 that the quadrupole coupling and Vzz have no sign.", "By Löwdin's projections, Ru1's d orbitals hold 7.28 electrons, and dxy + dx²−y² − (dxz + dyz)/2 − dz² is +0.12, with z along the axis of Vzz; Ru2's d orbitals hold 7.34 electrons, and dxy + dx²−y² − (dxz + dyz)/2 − dz² is +0.03, with z along the axis of Vzz. These counts move charge from anions to cations, so they compare only between sites with like neighbours, and to about 0.03 electron. A positive imbalance makes Vzz more positive, but uneven p orbitals, which aren't counted, often outweigh it."]}, "run_times": {"this_property": ["r²SCAN single point with electric field gradients, 2 runs (20 atoms): 23 s (324 k-points) and 41 s (650 k-points) on 16 vCPUs (Intel Xeon).", "r²SCAN single point (20 atoms, 324 k-points): 16 s on 16 vCPUs (AMD EPYC).", "Together these used 21 vCPU-minutes."]}}